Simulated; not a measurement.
{"formula": "Cs3RbNa2Bi2", "space_group": "P3m1", "property": "band gap", "method": {"name": "HSE06, without phonons or spin–orbit coupling, but for the values that name the coupling", "program": "dft", "known_error": "In our tests on 56 compounds of Tl, Pb or Bi, HSE06 without spin–orbit coupling missed the measured gap by 0.5 eV on average, and was usually too wide."}, "notes": ["The change that spin–orbit coupling makes to the gap is from HSE06 made self-consistent with it.", "In our tests on 16 gaps under 4 eV, HSE06 with the coupling was 0.2 eV narrower than measured on average, and it can be 1 eV narrower in an ionic crystal."], "caution": "Some of these results are doubtful; see the notes after them.", "values": {"band_gap_eV": 0.54, "gap_type": "direct", "valence_top_at": "Γ", "conduction_bottom_at": "Γ", "least_direct_gap_eV": 0.54, "band_gap_with_spin_orbit_eV": 0.0}, "structure": {"cell": {"a": 5.843, "c": 12.327}, "sites": [["Cs", "1a", 0, 0, 0], ["Cs", "1a", 0, 0, 0.3302], ["Cs", "1b", "1/3", "2/3", 0.5036], ["Rb", "1b", "1/3", "2/3", 0.83], ["Na", "1c", "2/3", "1/3", 0.1626], ["Na", "1c", "2/3", "1/3", 0.6757], ["Bi", "1a", 0, 0, 0.6718], ["Bi", "1b", "1/3", "2/3", 0.1631]], "relaxed_in": "r²SCAN+rVV10", "starting_structure": "a calculated one from the Open Quantum Materials Database"}, "ground_state": {"method": "r²SCAN+rVV10", "program": "dft", "energy_above_hull_meV_per_atom": 5, "band_gap_eV": 0.43, "band_gap_with_spin_orbit_eV": 0.0, "magnetic_order": "none"}, "notes_on_the_results": {"notes": ["With the coupling, any gap is under 0.05 eV."]}, "run_times": {"this_property": ["HSE06 single point with band energies, 3 runs (8 atoms): from 18 s (36 k-points, bands at 3 k-points) to 34 s (75 k-points, bands at 5 k-points) on 16 vCPUs, summing to 75 s.", "HSE06+SOC single point (8 atoms, 36 k-points): 1.7 min on 16 vCPUs (Intel Xeon).", "Together these used 47 vCPU-minutes."]}}